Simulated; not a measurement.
{"formula": "PuH2I3", "space_group": "P-1", "property": "electric field gradients and quadrupole couplings", "method": {"name": "r²SCAN+rVV10", "program": "dft", "known_error": "In our tests on 74 crystals, none a known magnet or with a U, 83 quadrupole couplings lay typically 10% from the measured ones, but small ones can be far off, and in four salts with nearly degenerate d orbitals Fe's Mössbauer splittings were mostly 1.6 to 3 times too large."}, "notes": ["The gradients are for atoms at rest. Vzz is the tensor's principal value of largest size. A coupling is the size of eQVzz/h, for the isotope's tabulated quadrupole moment Q (Stone, IAEA, INDC(NDS)-0833, 2021). A site's number counts its element's sites in the structure's order.", "Spin–orbit coupling is left out, which can move the gradients at and beside Pu and I. In our tests it moved some heavy elements' by next to nothing, and Bi's in Bi₂Se₃ by over half.", "The gradients are those of the magnetic state, whose order, uneven filling of the orbitals or slight distortion can give a site a gradient or an asymmetry that the structure's symmetry forbids. Where it makes a site's atoms differ, the largest is given. An NQR line leaves out the hyperfine field of that order, which would split it.", "Our tests had no ²H.", "The remaining notes are on the crystal's structure and ground state.", "A partly filled 5f shell has several states in r²SCAN, and a calculation can end in one that is up to 0.1 eV per atom above the lowest, with another gap and another ranking of the magnetic orders.", "r²SCAN puts the filled 5f levels of plutonium too high and the empty ones too low, so the real gap may be much wider than r²SCAN's, as it was by 1.5 to 2 eV in our tests of three dioxides.", "With spin–orbit coupling a gap in r²SCAN+rVV10 is usually too narrow, so it needn't be nearer the real one than the gap without.", "r²SCAN+rVV10 can choose the wrong magnetic order, or give one to a crystal that really has none."], "caution": "Some of these results are doubtful; see the notes after them.", "values": {"sites": {"Pu1": {"Vzz_1e21_V_per_m2": null}, "Pu2": {"Vzz_1e21_V_per_m2": null}, "H1": {"Vzz_1e21_V_per_m2": 3.23, "asymmetry": 0.0, "isotope": "2H", "quadrupole_coupling_size_MHz": 0.223, "highest_NQR_line_MHz": 0.168}, "H2": {"Vzz_1e21_V_per_m2": 3.23, "asymmetry": 0.0, "isotope": "2H", "quadrupole_coupling_size_MHz": 0.223, "highest_NQR_line_MHz": 0.168}, "I1": {"Vzz_1e21_V_per_m2": -15.2, "asymmetry": 0.41, "Vzz_axis": "at 89° to its shortest bond (to Pu)", "isotope": "127I", "quadrupole_coupling_size_MHz": 252, "highest_NQR_line_MHz": 73.4}, "I2": {"Vzz_1e21_V_per_m2": -14.6, "asymmetry": 0.45, "Vzz_axis": "at 89° to its shortest bond (to Pu)", "isotope": "127I", "quadrupole_coupling_size_MHz": 243, "highest_NQR_line_MHz": 70.2}, "I3": {"Vzz_1e21_V_per_m2": -16.1, "asymmetry": 0.25, "Vzz_axis": "at 90° to its shortest bond (to Pu)", "isotope": "127I", "quadrupole_coupling_size_MHz": 267, "highest_NQR_line_MHz": 79.2}}}, "structure": {"cell": {"a": 7.957, "b": 8.042, "c": 9.241, "alpha": 98.44, "beta": 126.5, "gamma": 105.71}, "sites": [["Pu", "1a", 0, 0, 0], ["Pu", "1d", 0.5, 0, 0], ["H", "2i", -0.0674, 0.3781, 0.6251], ["H", "2i", 0.0312, 0.3891, 0.7254], ["I", "2i", -0.0352, 0.8405, 0.6513], ["I", "2i", 0.3255, 0.8085, 0.1858], ["I", "2i", 0.4503, 0.3353, 0.1573]], "relaxed_in": "r²SCAN+rVV10", "starting_structure": "a calculated one from the Alexandria database"}, "ground_state": {"method": "r²SCAN+rVV10", "program": "dft", "energy_above_hull_meV_per_atom": 50, "magnetic_order": "ferromagnetic", "kind_of_order_is_decided_in_this_method": false}, "notes_on_the_results": {"notes": ["In 10²¹ V/m², Vzz comes out as +16.6 (asymmetry 0.93) at Pu1 and +16.7 (asymmetry 0.86) at Pu2. That isn't given as a value, since the f shell may be partly filled, and this calculation can't be relied on for which of its orbitals are filled.", "By Löwdin's projections, I1's p orbital along the axis of Vzz holds 1.80 electrons, and the two across it 1.70 each on average; I2's p orbital along the axis of Vzz holds 1.80 electrons, and the two across it 1.70 each on average; I3's p orbital along the axis of Vzz holds 1.81 electrons, and the two across it 1.69 each on average. These counts move charge from anions to cations, so they compare only between sites with like neighbours, and to about 0.03 electron. In our tests an imbalance of under 0.2 electron followed the gradient poorly.", "Where the asymmetry is near 1, Vzz's sign and axis say little.", "The remaining notes are on the crystal's structure and ground state.", "The crystal's relaxation moved far from the starting structure.", "The ground state's moments on plutonium are the spins alone, without the orbital moments that spin–orbit coupling brings. The real moments on plutonium, and their order, may be quite different, or they may vanish.", "The magnetic order is undecided, since the lowest states are too close to rank with confidence."]}, "run_times": {"this_property": ["r²SCAN+rVV10 single point with electric field gradients (12 atoms, 120 k-points, spin-polarised): 3.0 min on 16 vCPUs (Intel Xeon).", "r²SCAN+rVV10 single point (12 atoms, 120 k-points, spin-polarised): 4.1 min on 16 vCPUs (Intel Xeon).", "Together these used 1.9 vCPU-hours."]}}